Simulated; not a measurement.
{"property": "binding energies and charge levels of a defect pair", "host": "crystalline InGaZnO₄, with Ga and Zn ordered in rows", "formula": "InGaZnO4", "space_group": "P2/m", "defect": "Al on a site of Zn next to Mg on a site of Zn", "symbol": "Al_Zn–Mg_Zn", "method": "The defects' values and the gaps are calculated by DFT, and not measured. The main ones are the hybrid HSE06's, with PBE0's and r²SCAN's beside them where those were obtained. The program is the DFT code, a plane-wave PAW code, at 420 eV, with one mean-value k-point in each supercell. In every functional the cell is held at r²SCAN's lattice, and the host's sites and the distances between them are r²SCAN's. At each charge r²SCAN relaxed many starts in the small cell (sites, bonds made or broken, spins and random moves), and the best of those in the main cell. HSE06 then relaxed the best few at the charges that might be stable, with further starts where a carrier might settle on one atom. PBE0, whose gap is wider, relaxed HSE06's lowest states again. Charged cells have Kumagai and Oba's correction (Phys. Rev. B 89, 195205), by our own code, with the static permittivity. Band edges are the perfect crystal's in the same functional, a hybrid's from a coarse mesh plus r²SCAN's change to a fine one, and they aren't shifted to the measured gap. As a check of the size, r²SCAN's lowest structures were relaxed again in the large cell. There is no spin–orbit coupling, dispersion term or vibrational energy. Each run's spin is collinear and fixed. Open shells with no net spin were tried only on dangling bonds in a covalent crystal, or where some moments had turned over by themselves. Holes on separate anions were mostly tried only with parallel spins, so their net spin is undecided.", "known_error": "Against 60 measured levels of pairs, most of them in Si and none a deep one in an oxide, this method's HSE06 missed by 0.09 eV on average and by at most 0.42, so close levels or spins may be in the wrong order, and 14 of the 60 came out metastable or at or beyond a band's edge. Against 18 measured binding energies HSE06 missed by 0.21 eV on average and by at most 0.74, nearly always binding too strongly. Other functionals' values weren't checked against measurements. Levels in wide-gap oxides and nitrides are probably less sure, since they move with the share of exact exchange. The large cell moved about 95% of r²SCAN's levels and bindings by 0.09 eV or less, though it tends to move a layered host's further. Searching 61 defects again, with three times the random moves, found a lower state in HSE06 for 5 of them, by 0.2 to 0.5 eV, and at 7 of 183 stable charges.", "definitions": "The two parts are nearest neighbours of their kinds of site, and an interstitial lies beside its partner or on an atom beside it. A binding energy is the separate parts' energy less the pair's, so it's positive where they attract. At a fixed charge the parts share it in the cheapest way that their counted states allow, which may leave a hole (h⁺) or an electron (e⁻) to the crystal. At a given Fermi level each has its own stable charge, and electrons come and go at that level. A neutral defect is the lowest of its neutral state and its charged ones with their carriers given to the crystal, at the band's edge or self-trapped. Each charge has the lowest sites, shape and spin that were found for it, so a level may join states on unlike sites. Levels are thermodynamic. Stable charges, structures and unlabelled values are HSE06's. A level at or just beyond an edge is of a localised state, and may lie inside the real gap, above all where HSE06's is too narrow. Another functional's values are for the same charges, from its own valence band, and may lie outside its own gap. They're left out where no such state was obtained in it, or its lowest isn't counted. A state isn't counted if a carrier has over 30% of its weight spread on the far half of the atoms, so shallow, hydrogen-like levels are missing, and such a donor or acceptor shows as charged across the gap. Nor is one in which the host breaks down at an extreme charge, by joining its anions with more holes than the parts bring or by further atoms leaving their sites, though most that have a milder charge's shape do count, as do most pairs with v_O at +2. Such states weren't searched in full. A state's energy is its cell's less the perfect cell's, with its electrons exchanged at the valence band's top and no reservoir for its atoms. Its nearest atoms are in Å from its middle. An atom's moment is the spin in its share of the cell, which can be a neighbour's dangling bond's. A small v is a vacancy.", "notes_with_values_in_HSE06_unless_they_name_another_method": [], "band_gap_eV": {"HSE06": 2.98, "PBE0": 3.68, "r2SCAN": 1.78}, "binding_energies": {"at_fixed_charge": [{"reaction": "Al_Zn(+1) + Mg_Zn(0) → Al_Zn–Mg_Zn(+1)", "binding_eV": {"HSE06": 0.01, "PBE0": 0.01, "r2SCAN": 0.01, "r2SCAN_in_the_large_cell": 0.01}}], "by_fermi_level_in_HSE06": [{"fermi_level": "the valence band's top", "reaction": "Al_Zn(+1) + Mg_Zn(0) → Al_Zn–Mg_Zn(+1)", "binding_eV": {"HSE06": 0.01}}, {"fermi_level": "mid-gap", "reaction": "Al_Zn(+1) + Mg_Zn(0) → Al_Zn–Mg_Zn(+1)", "binding_eV": {"HSE06": 0.01}}, {"fermi_level": "the conduction band's bottom", "reaction": "Al_Zn(+1) + Mg_Zn(0) → Al_Zn–Mg_Zn(+1)", "binding_eV": {"HSE06": 0.01}}], "between_neutral_defects_in_HSE06": {"binding_eV": {"HSE06": 0.01}, "with_their_carriers_in_the_crystal": ["Al_Zn–Mg_Zn(+1)", "Al_Zn(+1)"]}, "further_apart_in_r2SCAN": {"charge": 1, "about": "Some pairings beyond nearest neighbours, on the nearest pair's kinds of site, each relaxed once at its spin, with no search. A negative energy means that it's bound more strongly.", "pairings": [{"sites_apart_Å": 4.61, "energy_above_the_nearest_pair_eV": {"r2SCAN": 0.02}}, {"sites_apart_Å": 4.68, "energy_above_the_nearest_pair_eV": {"r2SCAN": 0.02}}]}}, "stable_charges_in_HSE06": [1], "charge_transition_levels": [], "parts_alone": {"Al_Zn": {"stable_charges_in_HSE06": [1], "charge_transition_levels": []}, "Mg_Zn": {"stable_charges_in_HSE06": [0], "charge_transition_levels": []}}, "states": [{"method": "HSE06", "charge": 1, "stable_for_fermi_levels_eV": [0.0, 2.98], "net_spin_μB": 0, "structure": "One Al lies on a 5-fold site of Zn, with 5 O at 1.79 to 2.25 Å. One Mg lies on a 5-fold site of Zn, with 5 O at 1.97 to 2.20 Å. Those two atoms are 3.28 Å apart.", "energy_eV": {"HSE06": 4167.13}, "of_which_Kumagai_Oba_correction_eV": 0.102, "nearest_atoms": ["Al -0.81 1.43 -0.04", "Mg 0.81 -1.43 0.04", "O 0.74 0.57 0.21", "O -0.77 3.20 0.22", "O -2.38 0.51 0.21", "O -0.86 1.40 -1.88", "O 2.52 -2.35 0.37", "O -0.88 -2.43 0.26", "O 0.80 -1.46 -1.96", "O 0.89 -1.35 2.24", "O -0.75 1.46 2.21"], "next_state_found": {"method": "HSE06", "higher_by_eV": {"HSE06": 0.07}, "net_spin_μB": 0, "structure": "One Al lies on a 5-fold site of Zn, with 5 O at 1.79 to 2.26 Å. One Mg lies on a 5-fold site of Zn, with 5 O at 1.96 to 2.30 Å. Those two atoms are 3.23 Å apart."}}], "search": {"charges_tried": [-1, 0, 1], "r2SCAN_relaxations_in_the_small_cell": 131, "r2SCAN_relaxations_in_the_main_cell": 5, "HSE06_relaxations": 2}, "host_crystal": {"lattice": "relaxed in r²SCAN", "primitive_cell_Å": ["6.6339 0.0247 0.0277", "-1.6478 2.8541 0.0000", "1.6985 0.9806 8.6079"], "atoms_Å": ["Ga 1.6543 2.8578 0.0470", "In 1.6927 2.8800 5.5759", "Ga 0.0327 1.9216 2.4968", "O 1.6350 2.8467 2.2002", "O 0.0520 1.9327 0.3436", "O 6.6606 1.9428 4.4664", "O 5.0066 0.9878 6.7130", "Zn 1.6929 0.9774 8.5639", "In 5.0097 2.8923 5.5897", "Zn 3.3403 1.9285 2.5878", "O 5.0529 2.9173 2.3209", "O 3.2680 1.8868 0.2505", "O 3.3670 1.9440 4.5695", "O 1.6662 0.9620 6.5822"], "static_permittivity_in_r2SCAN_xx_yy_zz": [9.2, 9.1, 17.2], "supercells": {"small": {"atoms": 84, "nearest_image_Å": 9.9}, "main": {"atoms": 168, "nearest_image_Å": 13.2, "matrix": [[-2, -3, 1], [0, 3, -1], [-1, -3, -1]], "k_point": [0.147, 0.187, -0.292]}, "large": {"atoms": 336, "nearest_image_Å": 17.3}}}, "run_times": ["search of many r²SCAN relaxations, four at a time, in the small cell, 6 runs (84 atoms): 837 to 1,885 s each on 16 vCPUs (AMD EPYC).", "r²SCAN relaxation, in the main cell, 8 runs: 70 to 196 s each on 8 vCPUs (AMD EPYC).", "HSE06 band edges, in the primitive cell (14 atoms): 20 s on 32 vCPUs (AMD EPYC).", "r²SCAN band edges, in the primitive cell, 2 runs (14 atoms): 8 to 75 s each on 32 vCPUs (AMD EPYC).", "HSE06 relaxation, in the main cell, 3 runs: 7 to 8 s each on one H100.", "r²SCAN relaxation, in the large cell: 64 s on 32 vCPUs (AMD EPYC).", "r²SCAN relaxation, in the large cell: 7 s on one H100.", "PBE0 relaxation, in the main cell, 2 runs: 7 s each on one H100.", "PBE0 band edges, in the primitive cell (14 atoms): 19 s on 32 vCPUs (AMD EPYC)."]}